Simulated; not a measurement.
{"formula": "YBi3Ti3O12", "space_group": "Pc", "property": "spin–orbit splittings at the band edges", "method": {"name": "r²SCAN with spin–orbit coupling", "program": "dft", "known_error": "In our tests on 11 semiconductors with no atom heavier than tellurium, r²SCAN's split-off energies were typically 5% under the measured ones (in Carrier and Wei, arXiv:cond-mat/0403409), while its gaps are usually too narrow, and its spin splittings have had only one test against measurement (Sakano et al., arXiv:1205.3005)."}, "notes": ["The bands, and so the gap, were made self-consistent with spin–orbit coupling, with no atom moved.", "Coordinates of k are in the reciprocal axes of the conventional cell."], "values": {"r²SCAN_gap_without_the_coupling_eV": 2.85, "r²SCAN_gap_with_the_coupling_eV": 2.85, "valence_top_at": "near k = (0.19, 0.5, −0.44)", "conduction_bottom_at": "near k = (0.04, 0, −0.04)", "valence_spin_splitting_meV": 4, "conduction_spin_splitting_meV": 40, "conduction_spin_splitting_coefficient_α_eV_Å": 0.5}, "structure": {"cell": {"a": 16.981, "b": 5.341, "c": 5.407, "beta": 99.17}, "sites": [["Y", "2a", 0, 0.2353, 0.0138], ["Bi", "2a", 0.2657, 0.2334, 0.117], ["Bi", "2a", 0.5658, 0.2633, 0.2817], ["Bi", "2a", 0.7203, 0.2289, 0.8377], ["Ti", "2a", 0.1179, 0.2643, 0.6061], ["Ti", "2a", 0.3925, 0.2575, 0.7247], ["Ti", "2a", 0.8801, 0.2599, 0.4921], ["O", "2a", 0.0066, 0.3473, 0.6061], ["O", "2a", 0.0906, 0.0471, 0.3352], ["O", "2a", 0.1334, 0.4345, 0.9546], ["O", "2a", 0.231, 0.1793, 0.6987], ["O", "2a", 0.3555, 0.4947, 0.4575], ["O", "2a", 0.3662, 0.0168, -0.0103], ["O", "2a", 0.4947, 0.2818, 0.7749], ["O", "2a", 0.6378, 0.006, 0.0783], ["O", "2a", 0.6373, 0.493, 0.5761], ["O", "2a", 0.7748, 0.179, 0.4533], ["O", "2a", 0.8783, 0.4413, 0.817], ["O", "2a", 0.9173, 0.0414, 0.2515]], "relaxed_in": "r²SCAN", "starting_structure": "a guess, made by putting other elements into another crystal's structure, and relaxing or resizing it with learned potentials"}, "ground_state": {"method": "r²SCAN", "program": "dft", "energy_above_hull_meV_per_atom": 0, "magnetic_order": "none"}, "notes_on_the_results": {"notes": ["Without the coupling, neither edge is a threefold level that lies clear of the other bands, so no split-off energy is given.", "Spins at the valence edge: the band's two branches lie 3.9 meV apart. The edge lies 0.110 Å⁻¹ from the zone-boundary point k = (0, 0.5, 0.5), where time reversal makes them meet, and 38 meV higher than the band there. That is more than the splitting, so the edge has been moved by something else, and no linear coefficient describes it.", "Spins at the conduction edge: the band's two branches lie 40 meV apart. The edge lies 0.049 Å⁻¹ from Γ, where time reversal makes them meet, and 12 meV lower than the band there. Near Γ they part by 2αk, with a linear coefficient α of 0.50 eV Å along [0 0 1], 0.39 along [0 1 0], and next to nothing at right angles to both. The spins keep mostly to one axis, along [0 1 0]. Their component along it makes up 98% of their squared length, with each direction of k weighted by its splitting squared. But the spin–orbit field that splits the branches keeps less to one axis than the spins do, since they follow it more fully along some axes than along others. The field's share, which is the largest α² over the sum of α² along α's three principal axes, is 62%, and counts as the overall share. Rashba's pattern makes up 36% of the spins' squared length, with the same weights.", "The remaining notes are on the crystal's structure and ground state.", "Without spin–orbit coupling, a wide gap in r²SCAN of an oxide of Bi is typically within about 10% of the measured edge of absorption."]}, "run_times": {"this_property": ["r²SCAN+SOC single point with band energies (38 atoms, 24 k-points, with a search for the band edges over many further k-points): 3.8 min on 16 vCPUs (AMD EPYC)."]}}